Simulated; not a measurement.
{"material": "anatase TiO₂, as a (001) film clamped to the lattice of SrVO₃", "wanted": "its permittivity, soft modes and gap, as a capacitor's dielectric", "series": ["anatase TiO₂, as a (001) film clamped to the lattice of an electrode: the electrode changes", "anatase TiO₂, as a (001) film strained towards the lattice of SrVO₃: the share of the misfit changes"], "method": "Plane-wave PAW DFT in VASP 6.6.1 (a patched build, r10), at 0 K and without spin, in a neutral periodic cell, Ti₈O₁₆. It has a cutoff of 600 eV, mostly the GW potentials, a correction for Pulay stress, and 8 k-points, moved a quarter of a step off Γ. The learned potential PET-MAD searched for distortions from 33 shaken starts, and PBEsol relaxed its lowest minimum. Each functional relaxed the atoms and the lattice itself, and went on downhill wherever a vibration at Γ was unstable, alone or with a strain, whose stiffness was taken from the learned potential. So only distortions with this cell's period were tried. The film is a bulk cell with no surfaces, which can stretch and shear out of its plane. Its strain is counted from the stress-free cell's lattice in the same functional, made tetragonal at its own volume, and is positive in tension. The electrode gives only its lattice, which is relaxed in that functional without spin. The misfit is between the two crystals' lattices, each averaged to its ideal phase's symmetry. Force constants are by central differences: along all 69 directions in PBEsol, and along the soft and polar ones (15 in r²SCAN+rVV10 and 17 in the LDA) in the others, with PBEsol's between the rest. Optical permittivities and Born charges are by perturbation theory, which VASP doesn't have for meta-GGAs. So each permittivity that is labelled r²SCAN+rVV10 has that functional's structure and forces, but PBEsol's optical part and Born charges on that structure. For fields of 1 MV/cm, the atoms are relaxed at fixed strain under the field's forces on their zero-field Born charges, with the symmetry that the field leaves. Gaps are on a finer mesh through Γ. A hybrid's is for the r²SCAN+rVV10 structure, as PBEsol's gap there plus the hybrid's change from it on a coarse mesh. The dielectric-dependent hybrid is PBE0 with its share of exact exchange set to 1 over PBEsol's mean optical permittivity there.", "definitions": "Permittivities are relative and at fixed strain, for one domain with classical ions at 0 K, and have no part from moving walls, hopping defects or carriers. a, b and c are the conventional axes of the ideal anatase structure, as this cell deforms them. Where it shears them, values along a, b and c are along the three perpendicular directions that lie nearest to them. A mean is a third of the trace. A numerical range is for every force constant being 0.1 eV/Å² stiffer or softer, and a permittivity is given as over a value where a direction that carries a dipole is too flat to resolve. The permittivity between two fields is the change in electric displacement over the change in field, each applied to the relaxed cell. An axis's soft mode is the lowest transverse vibration that gives at least a tenth of the ions' permittivity along it, or else the one that gives most. Where several give about a tenth, a slight change in the forces can change which that is. Even with no strain, a film's plane can split equal vibrations, and so their share. A negative frequency is an imaginary one. A polar distortion is one that allows a polarisation which the ions on their ideal sites wouldn't, and may be only a dopant's off-centring. Shifts are from the nearest ideal sites, less the anions' mean shift. Their polarisation has no part from the electrons, and includes that of the atoms that move around a dopant or vacancy, which isn't ferroelectricity. Space groups hold within 0.012 Å, and coordinations are Hoppe's effective ones. A cell's framework is the bonds of the cations on Ti's sites, up to 1.3 times each one's mean length. The cell counts as its phase while it keeps most of the ideal framework's bonds, gains few others, and keeps roughly its shape, so it may be tilted, distorted, or rebuilt around a dopant.", "known_errors": ["Against measurements, where the first method is judged by marks that were set beforehand. In these checks alone, a cell with any polar distortion counts as having a 1/ε of 0, since none of the measured crystals is ferroelectric.", "1/ε of rutile, anatase, SnO₂ and GeO₂ at room temperature, in r²SCAN+rVV10, PBEsol and the LDA: 7 values are off by a mean 27%, 31% and 21%, or with signs −23%, −31% and −19% (mark 20%). That misses.", "1/ε of rutile, titanates and BaZrO₃ under 50 K, in r²SCAN+rVV10, PBEsol and the LDA: 6 values are off by a mean 32%, 49% and 31%, or with signs −27%, −49% and −2.7% (mark 20%). That misses.", "1/ε between undoped oxides or their axes, in r²SCAN+rVV10, PBEsol and the LDA: 20 changes are off by 23%, 24% and 26% of their mean size (mark 50%); the sign is right in 20, 20 and 20 of 20 (mark 80%). That passes. Scored again afterwards, with each polar cell's own permittivity: 20 changes are off by 24%, 26% and 26% of their mean size; the sign is right in 20, 19 and 20 of 20.", "Anatase's soft mode under strain, with no measurement on strained rutile, in r²SCAN+rVV10, PBEsol and the LDA: 3 changes are off by 113%, 121% and 62% of their mean size (mark 50%); the sign is right in 3, 3 and 3 of 3 (mark 100%). That misses.", "SrTiO₃'s permittivity between ±1 MV/cm at room temperature, from a fit that is probably extrapolated, and which of two directions in rutile a field lowers more, in r²SCAN+rVV10, PBEsol and the LDA: 1 value is off by 39%, 54% and 17%, or with signs 39%, 54% and 17% (mark 30%); the sign is right in 1, 1 and 1 of 1 (mark 100%). That misses.", "Undoped oxides' soft modes at room temperature, in r²SCAN+rVV10, PBEsol and the LDA: 11 values are off by a mean 17%, 27% and 15%, or with signs −14%, −27% and −9% (mark 15%). That misses.", "Lattice constants from rutile to RuO₂, IrO₂ and SnO₂, in r²SCAN+rVV10, PBEsol and the LDA: 6 changes are off by 10%, 17% and 16% of their mean size (mark 20%); the sign is right in 6, 6 and 6 of 6 (mark 100%). That passes.", "Undoped oxides' lattice constants at room temperature, in r²SCAN+rVV10, PBEsol and the LDA: 12 values are off by a mean 0.2%, 0.3% and 1.2%, or with signs −0.2%, −0.3% and −1.2% (mark 0.5%). That passes.", "Undoped oxides' optical permittivity, which for the first method is PBEsol's on its structure, in r²SCAN+rVV10, PBEsol and the LDA: 7 values are off by a mean 15%, 16% and 15%, or with signs 15%, 16% and 15% (mark 10%). That misses.", "Undoped oxides' gaps, mostly optical ones, in HSE06, the dielectric-dependent hybrid, r²SCAN+rVV10, PBEsol and the LDA: 18 values are off by a mean 8%, 6%, 29%, 42% and 40%, or with signs −2.6%, 3.0%, −29%, −42% and −40% (mark 10%); 11 changes are off by 38%, 20%, 38%, 48% and 43% of their mean size (mark 50%); the sign is right in 10, 11, 10, 9 and 10 of 11 (mark 80%). That passes.", "A ferroelectric cell's permittivity is that of one frozen domain. So a dopant or strain that makes it more polar can lower it here, and yet raise it at room temperature, by bringing the Curie point nearer. No such permittivity has a check against measurements.", "A finer k-mesh moved a soft mode's force constant by up to 0.1 eV/Å² in rutile, anatase and SrTiO₃, which is about 3% of a permittivity of 100, and 30% of one of 1,000. Equivalent axes can differ by as much. Four cases were repeated whole on finer meshes, which moved their gaps by under 1%.", "In the first 63 repeats in Quantum ESPRESSO, with other potentials, PBEsol's 1/ε differed by a median 3%. Soft crystals differed more: KTaO₃'s permittivity was about 330 here and 2,500 there, and BaO's 109 and 75.", "The learned potential slightly favours polar forms. Of the first 135 cells that were searched again from another seed, two ended lower, by 1 and 4 meV per formula unit. "], "static_permittivity_normal_to_the_film": {"r²SCAN+rVV10": 27.2, "PBEsol": 29.0, "LDA": 27.2}, "static_permittivity_along_a_b_c": {"r²SCAN+rVV10": [78.8, 78.8, 27.2], "PBEsol": [87.0, 87.0, 29.0], "LDA": [65.3, 65.3, 27.2]}, "mean_static_permittivity": {"r²SCAN+rVV10": 61.6, "PBEsol": 67.7, "LDA": 52.6}, "optical_permittivity_along_a_b_c": {"PBEsol on the r²SCAN+rVV10 structure": [6.89, 6.89, 6.37], "PBEsol": [6.88, 6.88, 6.36], "LDA": [6.92, 6.92, 6.35]}, "normal to the film": {"static_permittivity's_numerical_range": {"r²SCAN+rVV10": [27.1, 27.4], "PBEsol": [28.9, 29.2], "LDA": [27.0, 27.3]}, "permittivity_between_fields_of_±1_MV_per_cm": {"r²SCAN+rVV10": 27.3, "PBEsol": 29.1, "LDA": 27.1}, "polarisation_gained_in_each_field_uC_per_cm2": {"r²SCAN+rVV10": [2.33, 2.33], "PBEsol": [2.48, 2.48], "LDA": [2.31, 2.31]}, "energy_stored_in_each_field_J_per_cm3": {"r²SCAN+rVV10": [1.17, 1.17], "PBEsol": [1.24, 1.24], "LDA": [1.15, 1.15]}}, "soft_mode_along_a_b_c_per_cm": {"r²SCAN+rVV10": [210, 210, 349], "PBEsol": [197, 197, 335], "LDA": [223, 223, 353]}, "its_share_of_the_ions'_permittivity": {"r²SCAN+rVV10": [0.91, 0.91, 1.0], "PBEsol": [0.91, 0.91, 1.0], "LDA": [0.84, 0.84, 1.0]}, "the_cell's_lowest_and_highest_optical_vibration_per_cm": {"PBEsol": [63, 787]}, "gap_eV": {"r²SCAN+rVV10": 2.43, "PBEsol": 2.04, "LDA": 2.01, "HSE06": 3.57, "dielectric-dependent hybrid": 3.37}, "dielectric-dependent_hybrid's_share_of_exact_exchange": 0.149, "space_group": {"r²SCAN+rVV10": "I4_1/amd", "PBEsol": "I4_1/amd", "LDA": "I4_1/amd"}, "a_b_c_A": {"r²SCAN+rVV10": [3.818, 3.818, 9.375], "PBEsol": [3.811, 3.811, 9.402], "LDA": [3.776, 3.776, 9.332]}, "angles_deg": {"r²SCAN+rVV10": [90.0, 90.0, 90.0], "PBEsol": [90.0, 90.0, 90.0], "LDA": [90.0, 90.0, 90.0]}, "volume_per_formula_unit_A3": {"r²SCAN+rVV10": 34.17, "PBEsol": 34.13, "LDA": 33.27}, "mean_polar_shift_of_Ti_along_a_b_c_A": {"r²SCAN+rVV10": [0.0, 0.0, 0.0], "PBEsol": [0.0, 0.0, 0.0], "LDA": [0.0, 0.0, 0.0]}, "as_a_film": {"normal_along_a_b_c": [0.0, 0.0, 1.0], "electrode's_a_A": {"r²SCAN+rVV10": [3.818], "PBEsol": [3.811], "LDA": [3.776]}, "strain_of_a_that_sets_the_plane_percent": {"r²SCAN+rVV10": [1.15], "PBEsol": [1.08], "LDA": [0.91]}, "mean_stress_in_the_plane_GPa": {"r²SCAN+rVV10": 3.6, "PBEsol": 3.1, "LDA": 2.8}, "energy_over_the_stress-free_cell_meV_per_formula_unit": {"r²SCAN+rVV10": 8.9, "PBEsol": 7.0, "LDA": 5.2}}, "what_explains_them_in_r²SCAN+rVV10": {"by_element": {"Ti": {"mean_bond_A": 1.953, "shortest_bond_A": 1.945, "coordination": 6.0, "largest_shift_A": 0.0, "mean_PBEsol_born_charge_along_a_b_c_e": [6.52, 6.52, 5.82]}, "O": {"largest_shift_A": 0.02, "mean_PBEsol_born_charge_along_a_b_c_e": [-3.26, -3.26, -2.91]}}, "framework's_bonds": {"ideal": 48, "lost": 0, "new": 0}, "valence_edge": {"over_the_mean_potential_at_the_oxygen_cores_eV": 122.31, "elements'_shares": {"O": 0.97}}, "conduction_edge": {"over_the_mean_potential_at_the_oxygen_cores_eV": 124.74, "elements'_shares": {"Ti": 0.98}}}, "changes": {"from": "anatase TiO₂, as a (001) film at 0% biaxial strain", "1000 over the static permittivity normal to the film": {"r²SCAN+rVV10": 0.7, "PBEsol": 0.6, "LDA": 0.3, "methods_agree_on_the_sign": "too close to tell"}, "1000 over the mean static permittivity": {"r²SCAN+rVV10": -4.7, "PBEsol": -4.4, "LDA": -3.4, "methods_agree_on_the_sign": "yes"}, "the permittivity between fields of ±1 MV/cm normal to the film": {"r²SCAN+rVV10": -0.5, "PBEsol": -0.5, "LDA": -0.3, "methods_agree_on_the_sign": "too close to tell"}, "the gap, in eV": {"r²SCAN+rVV10": -0.12, "PBEsol": -0.1, "LDA": -0.1, "HSE06": -0.12, "dielectric-dependent hybrid": -0.13, "methods_agree_on_the_sign": "yes"}}, "r²SCAN+rVV10_structure": {"cell_A": [[3.818, 3.818, 0.0], [3.818, -3.818, 0.0], [0.0, 0.0, -9.375]], "fractional_positions": {"Ti": "0.0000 0.5000 0.5000; 0.5000 0.0000 0.5000; 0.2500 0.2500 0.2500; 0.0000 0.0000 0.0000; 0.2500 0.7500 0.7500; 0.7500 0.2500 0.7500; 0.7500 0.7500 0.2500; 0.5000 0.5000 0.0000", "O": "0.0000 0.5000 0.2899; 0.0000 0.5000 0.7101; 0.0000 0.0000 0.7899; 0.5000 0.0000 0.2899; 0.2500 0.2500 0.0399; 0.2500 0.2500 0.4601; 0.5000 0.0000 0.7101; 0.0000 0.0000 0.2101; 0.2500 0.7500 0.5399; 0.2500 0.7500 0.9601; 0.5000 0.5000 0.7899; 0.7500 0.2500 0.5399; 0.7500 0.7500 0.0399; 0.7500 0.7500 0.4601; 0.7500 0.2500 0.9601; 0.5000 0.5000 0.2101"}}, "run_times": ["a search with the learned potential PET-MAD, 3 runs (20 to 24 atoms): 58 to 65 s each on 16 vCPUs (AMD EPYC).", "PBEsol relaxation in VASP, 5 runs (20 to 24 atoms): 84 to 688 s each on 16 vCPUs (AMD EPYC, Intel Xeon).", "PBEsol forces on displaced atoms in VASP, 2 runs (24 atoms): 320 to 558 s each on 16 vCPUs (AMD EPYC, Intel Xeon).", "r²SCAN+rVV10 relaxation in VASP, 3 runs (20 to 24 atoms): 640 to 1,562 s each on 16 vCPUs (AMD EPYC, Intel Xeon).", "PBEsol permittivity and Born charges by perturbation theory in VASP, 3 runs (24 atoms): 530 to 895 s each on 16 vCPUs (AMD EPYC).", "r²SCAN+rVV10 forces on displaced atoms in VASP, 2 runs (24 atoms): 898 to 1,085 s each on 16 vCPUs (AMD EPYC).", "r²SCAN+rVV10 relaxation under constant forces in VASP (24 atoms): 423 s on 16 vCPUs (AMD EPYC).", "r²SCAN+rVV10 levels on a fine mesh in VASP (24 atoms): 435 s on 16 vCPUs (AMD EPYC).", "PBEsol relaxation under constant forces in VASP (24 atoms): 112 s on 16 vCPUs (AMD EPYC).", "PBEsol levels on a fine mesh in VASP, 3 runs (24 atoms): 256 to 321 s each on 16 vCPUs (AMD EPYC, Intel Xeon).", "LDA relaxation in VASP, 3 runs (20 to 24 atoms): 190 to 1,064 s each on 16 vCPUs (AMD EPYC, Intel Xeon).", "LDA forces on displaced atoms in VASP, 3 runs (24 atoms): 74 to 327 s each on 16 vCPUs (AMD EPYC, Intel Xeon).", "LDA permittivity and Born charges by perturbation theory in VASP (24 atoms): 399 s on 16 vCPUs (AMD EPYC).", "LDA relaxation under constant forces in VASP (24 atoms): 98 s on 16 vCPUs (Intel Xeon).", "LDA levels on a fine mesh in VASP (24 atoms): 290 s on 16 vCPUs (AMD EPYC).", "HSE06 single point in VASP, 2 runs (24 atoms): 485 to 748 s each on 32 vCPUs (AMD EPYC).", "dielectric-dependent hybrid single point in VASP (24 atoms): 472 s on 32 vCPUs (AMD EPYC)."]}